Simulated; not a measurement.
{"formula": "Ba4SbPO", "space_group": "I4mm", "property": "Raman spectrum", "method": {"name": "harmonic modes at Γ, from force constants by displacements in r²SCAN+rVV10, and Born charges and Raman tensors by perturbation theory in r²SCAN, with Placzek's formula for a powder's areas at 532 nm and 300 K, off resonance", "program": "The DFT code, with our own scripts for the modes, their symmetries and their areas", "known_error": "In our tests on 40 insulators, half of 110 measured Raman lines were met within 1.4%, and nine in ten within 7%; the line of largest area was the one that is measured strongest in 8 of 10 crystals (whose spectra we took from memory), and no efficiency was set against a measured one."}, "notes": ["Strongest means of largest area. Widths aren't calculated, and a narrow line may stand taller.", "Only a few kinds of bond are examined in naming a mode's motion, so it may also stretch others.", "Stability away from Γ wasn't calculated.", "The values leave out spin–orbit coupling.", "The remaining notes are on the crystal's structure and ground state.", "Without spin–orbit coupling, a narrow gap in r²SCAN+rVV10 of a compound of Sb, Te, Hg or Tl can be too wide as well as too narrow.", "With spin–orbit coupling a gap in r²SCAN+rVV10 is usually too narrow, so it needn't be nearer the real one than the gap without."], "caution": "Some of these results are doubtful; see the notes after them.", "structure": {"cell": {"a": 5.131, "c": 18.069}, "sites": [["Ba", "2a", 0, 0, 0], ["Ba", "2a", 0, 0, 0.3591], ["Ba", "4b", 0, 0.5, 0.1623], ["Sb", "2a", 0, 0, 0.8057], ["P", "2a", 0, 0, 0.536], ["O", "2a", 0, 0, 0.1414]], "relaxed_in": "r²SCAN+rVV10", "starting_structure": "a calculated one from the Alexandria database"}, "values": {"lines_allowed_by_symmetry": 12, "strongest_line_cm-1": 79, "strongest_line_percent_of_area": 35, "strongest_line_efficiency_1e-9_per_cm_per_sr": 830, "total_efficiency_1e-9_per_cm_per_sr": 2400, "lines": [{"frequency_cm-1": 36, "symmetry": "E", "area_percent_of_strongest": null, "kinetic_energy_and_motion": "Ba 87%"}, {"frequency_cm-1": 53, "symmetry": "B1", "area_percent_of_strongest": 13, "kinetic_energy_and_motion": "Ba 100%"}, {"frequency_cm-1": 57, "symmetry": "E", "area_percent_of_strongest": 39, "kinetic_energy_and_motion": "Ba 83%, Sb 16%"}, {"frequency_cm-1": 79, "symmetry": "E", "area_percent_of_strongest": 100, "kinetic_energy_and_motion": "Sb 57%, Ba 42%"}, {"frequency_cm-1": 82, "symmetry": "A1", "area_percent_of_strongest": 12, "kinetic_energy_and_motion": "Ba 93%"}, {"frequency_cm-1": 99, "symmetry": "E", "area_percent_of_strongest": 14, "kinetic_energy_and_motion": "Ba 63%, P 30%"}, {"frequency_cm-1": 109, "symmetry": "A1", "area_percent_of_strongest": 10, "kinetic_energy_and_motion": "Sb 74%, Ba 25%"}, {"frequency_cm-1": 119, "symmetry": "E", "area_percent_of_strongest": 6, "kinetic_energy_and_motion": "P 60%, Ba 38%"}, {"frequency_cm-1": 127, "symmetry": "A1", "area_percent_of_strongest": 21, "kinetic_energy_and_motion": "Ba 94%"}, {"frequency_cm-1": 201, "symmetry": "A1", "area_percent_of_strongest": 36, "kinetic_energy_and_motion": "P 92%"}, {"frequency_cm-1": 248, "symmetry": "E", "area_percent_of_strongest": 21, "kinetic_energy_and_motion": "O 89%; stretches Ba–O"}, {"frequency_cm-1": 272, "symmetry": "A1", "area_percent_of_strongest": 17, "kinetic_energy_and_motion": "O 93%; stretches Ba–O"}], "optical_modes_by_where_symmetry_allows_them": {"Raman": "B1", "Raman and infrared": "5A1 + 6E"}, "mean_electronic_permittivity": 7.56}, "ground_state": {"method": "r²SCAN+rVV10", "program": "dft", "energy_above_hull_meV_per_atom": 2, "magnetic_order": "none"}, "notes_on_the_results": {"notes": ["Its lines under 50 cm⁻¹ aren't counted among the strongest, in the shares or in the efficiencies. They lie close to the laser's own line, and their areas go nearly as the inverse square of an unsure frequency. As calculated, and in percent of the strongest line above 50 cm⁻¹, the area is 12 at 36 cm⁻¹.", "For the three strongest lines above 50 cm⁻¹, the sites with at least 15% of the kinetic energy are: Sb (57%) and Ba2 (29%) in the E line at 79 cm⁻¹; Ba2 (48%), Ba3 (27%) and Sb (16%) in the E line at 57 cm⁻¹; P (92%) in the A1 line at 201 cm⁻¹. An element's sites are numbered in the structure's order.", "With a least direct gap of only 0.91 eV in r²SCAN+rVV10, the Raman strengths are rough, and in our test a gap of 1.2 eV gave ZnO the wrong strongest line. They grow fast as a gap narrows, so any error in the gap shows in them, and a laser of 2.33 eV that is near the real gap, or above it, gives other strengths, by resonance.", "Polar modes are given at their transverse frequencies, with only the Raman area that is scattered within about 15 cm⁻¹ of those. Their longitudinal and oblique waves scatter at other frequencies, up to 310 cm⁻¹, and are left out of the lines, the total and the shares."]}, "run_times": {"this_property": ["r²SCAN+rVV10 finite-difference Γ-point phonons with their ground state, 2 runs (7 atoms): 33 s (100 k-points) and 92 s (392 k-points) on 16 vCPUs (AMD EPYC).", "r²SCAN DFPT permittivity and Born charges with their ground state (7 atoms, 100 k-points, 600-point k-mesh for the density and further k-points of its own for the field's response): 70 s on 16 vCPUs (AMD EPYC).", "r²SCAN DFPT Raman tensors and χ⁽²⁾ with their ground state (7 atoms, 5×5×5 k-mesh, 11×11×11 k-mesh for the density and further k-points of its own for the field's response): 8.2 min on 16 vCPUs (Intel Xeon).", "Together these used 3.1 vCPU-hours."]}}